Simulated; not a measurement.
{"formula": "PtSi", "space_group": "Pnma", "property": "relaxed structure and ground state", "method": {"name": "PBEsol", "program": "dft", "in_general": "The crystal is relaxed with density functional theory in a plane-wave PAW code, using PBEsol, a GGA functional, with spin. DFT starts from a learned potential's guess (PET-MAD or PET-OMat) where that lies near the starting structure, and from the starting structure too where the guess goes far. A few collinear magnetic orders are tried wherever a moment survives, and the relaxation keeps the starting symmetry unless such an order lowers it. All this is at 0 K, for perfectly ordered crystals, without zero-point energy, spin–orbit coupling, a Hubbard U or long-range dispersion forces."}, "values": {"volume_Å3_per_atom": 14.89, "density_g_per_cm3": 12.44, "formation_energy_eV_per_atom": -0.734, "band_gap_eV": 0.0, "magnetic_order": "none"}, "structure": {"cell": {"a": 5.573, "b": 3.61, "c": 5.92}, "sites": [["Pt", "4c", 0.0023, 0.25, 0.1922], ["Si", "4c", 0.3221, 0.25, 0.9155]], "relaxed_in": "PBEsol", "starting_structure": "a measured one from the Crystallography Open Database", "before_relaxation": {"space_group": "Pnma", "cell": {"a": 5.577, "b": 3.587, "c": 5.916}, "sites": [["Pt", "4c", 0.0044, 0.25, 0.1922], ["Si", "4c", 0.323, 0.25, 0.917]]}}, "measured": ["Measured at an unlisted temperature: a = 5.577 Å, b = 3.587 Å and c = 5.916 Å (Graeber et al., Acta Crystallographica B 29, 1991, 1973; COD 2106969). The relaxed volume is 0.6% larger. In the measured cell, the relaxed fractional coordinates put every atom within 0.02 Å of its measured place."], "notes_on_the_results": {"notes": ["Relaxed PtSi: space group Pnma, 8 atoms in the primitive cell, 14.89 Å³ per atom, 12.44 g/cm³", "Neighbours: Pt has 6 Si at 2.42 to 2.63 Å and 4 Pt (2 at 2.87 and 2 at 2.91 Å). Si has 6 Pt at 2.42 to 2.63 Å and 2 Si at 2.86 Å.", "Formation energy: −0.734 eV per atom, from fcc Pt (space group Fm-3m) and Si (space group Fd-3m).", "Magnetism: no moments. No lower state came from starting with parallel spins.", "Band gap (PBEsol): none, so it is a metal. Its electrons could fill whole bands, but these overlap the next by at least 1.62 eV. The density of states at the Fermi level, averaged over about 0.1 eV, is 0.23 per eV per atom."]}, "run_times": {"this_calculation": ["PBEsol single point, 5 runs (8 atoms): from 5 s (72 k-points, spin-polarised) to 11 s (756 k-points) on 4 vCPUs (Intel Xeon), summing to 41 s.", "PBEsol relaxation (8 atoms, 320 k-points, 7 steps): 15 s on 4 vCPUs (Intel Xeon).", "PBEsol single point with band energies (8 atoms, 400 k-points, bands at 307 k-points): 15 s on 4 vCPUs (Intel Xeon).", "Together these used 4.7 vCPU-minutes."]}}